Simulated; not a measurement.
{"formula": "Rb2PoAt6", "space_group": "I4/m", "property": "Bader charges", "method": {"name": "r²SCAN+rVV10, with Bader's analysis of the density", "program": "our DFT code", "known_error": "In our tests on over 100 crystals, our DFT code's and VASP's mean charges of an element differed by 0.01 e in the median, and by about 0.3 e at most, in perchlorates, where our DFT code's match a calculation with all the electrons."}, "notes": ["A Bader charge is not an oxidation state: in a salt it's usually smaller, and in an alloy it also counts how the atoms share the space.", "Our own script averages the atoms' charges, and gives any maximum of the density on a bond between two like atoms of a non-metal or metalloid to those atoms.", "The values leave out spin–orbit coupling.", "The remaining notes are on the crystal's structure and ground state.", "Nearly all the compounds of At and Po from which the hull is built are copies of like elements' compounds, so a missing competing phase is likelier than usual.", "Spin–orbit coupling, left out unless a result names it, is strong in At. In our r²SCAN tests it raised four astatides' formation energies by 0.2 eV per At atom, lowered KAtF₄'s by as much, and narrowed the astatides' gaps by up to 0.9 eV.", "The ground state's two gaps alone don't show whether spin–orbit coupling has inverted the bands.", "Without spin–orbit coupling, the gap in r²SCAN+rVV10 of a compound of Pb, Bi or Po can be far wider than the real one, as it is in PbTe and Bi₂Te₃.", "With spin–orbit coupling a gap in r²SCAN+rVV10 is usually too narrow, unless the bands are inverted, so it needn't be nearer the real one than the gap without."], "structure": {"cell": {"a": 8.139, "c": 12.671}, "sites": [["Rb", "4d", 0, 0.5, 0.25], ["Po", "2a", 0, 0, 0], ["At", "4e", 0, 0, 0.2458], ["At", "8h", 0.2053, 0.3222, 0]], "relaxed_in": "r²SCAN+rVV10", "starting_structure": "a guess, made by putting other elements into another crystal's structure, with its cell estimated from like compounds, by learned potentials and a fit to DFT's volumes"}, "values": {"mean_charges_e": {"Rb": 0.84, "Po": 0.86, "At": -0.42}, "mean_basin_volumes_Å3": {"Rb": 32.2, "Po": 26.8, "At": 54.8}}, "ground_state": {"method": "r²SCAN+rVV10", "program": "our DFT code", "energy_above_hull_meV_per_atom": 0, "magnetic_order": "none"}, "run_times": {"this_property": ["Our DFT code, r²SCAN+rVV10 single point with Bader charges (9 atoms, 5×5×5 k-mesh): 44 s on 4 vCPUs (Intel Xeon)."]}}